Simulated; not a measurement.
{"material": "amorphous SiO₂/largely crystalline HfO₂ with an oxide layer of 75% Sr and 25% Ti", "family": "dipole layers between amorphous silica and largely crystalline hafnia", "design": {"dopant": "Ti", "codopant": "Sr", "share": 75}, "added_cations_1e14_per_cm2": {"Sr": 5.44, "Ti": 1.81}, "method": "Learned potentials made this structure. NEP89 quenched the two films, and PET-MAD relaxed them, and then, with every mass set to 25 u, melted the middle of the stack at 5000 K, held it at 3200 K for 4.5 ps, cooled it to 1400 K in 9 ps and then to 100 K, and relaxed it. r²SCAN at 500 eV (PAW, Γ point, dipole correction) then relaxed it for up to 12 steps, towards 0.12 eV/Å. Atoms tagged 0 stayed where the potentials put them, and those tagged 2 moved as one body. The undoped stacks' and crystalline oxides' values were calculated beforehand in the DFT code, with the same PAW files. A threshold shift is the vacuum step of a blank, which is the same stack with a layer of HfO₂, less this stack's.", "check_against_measurements": "This method missed its check: for six elements, differences between mean shifts were 0.32 V off, where 0.25 was allowed and predicting no change gives 0.44. That supports a large change's direction, and not its size. The other quantities are unchecked. Measured with Sr alone, in other stacks: the most negative of five caps of unknown dose (Kirsch et al., Applied Physics Letters, 2008), whose shifts were 0.25 to 0.6 V in size (Sivasubramani et al., VLSI Symposium 2007). Measured with Ti alone, in other stacks: about +0.25 V for 1 nm of its oxide (Maeng et al., Applied Physics Letters 96, 082905, 2010).", "limits": "There is no silicon channel, gate metal or fixed charge, and the layer was put at the interface by hand. The potentials have no explicit long-range electrostatics. PET-MAD's energies favour large dipoles more than r²SCAN's do, so it probably exaggerates differences between layers. The slab's free faces can set its gap. The melt's height is fixed by an assumed volume for each oxide, which the added thickness mostly repeats.", "note": "This is one small glass. Its step scatters from glass to glass by 0.6 to 1.2 V, depending on the layer, so only the mean of many is a prediction. A state's shares are as the DFT code divides it among the atoms, and another division would give other shares.", "zero_of_the_shifts": "The blank only adds HfO₂ to HfO₂, which should shift nothing, yet its vacuum step lies 0.26 ± 0.05 V from that of the stack with no layer, for an unknown cause. So the zero of these shifts is unsure by about that much, and those from the blank were mostly more negative than the measured ones.", "threshold_shift_of_all_cells_V": {"mean": -0.927, "standard_error": 0.08, "cells": 128, "mean_from_the_stack_with_no_layer": -0.662}, "r2SCAN": {"vacuum_step_hafnia_less_silica_eV": -0.127, "slab_gap_eV": 3.681, "highest_filled_state_shares": {"O": 0.95, "Si": 0.02, "Hf": 0.01, "Sr": 0.02, "Ti": 0.0}, "lowest_empty_state_shares": {"O": 0.24, "Si": 0.0, "Hf": 0.03, "Sr": 0.01, "Ti": 0.71}, "threshold_shift_V": -1.018, "largest_force_left_eV_per_angstrom": 0.259, "dopants": {"Sr": {"effective_coordination_number": 4.98, "oxygen_bond_angstrom": 2.541, "share_of_its_oxygens_on_Si": 0.73, "share_of_its_oxygens_on_Hf": 0.23}, "Ti": {"effective_coordination_number": 4.28, "oxygen_bond_angstrom": 1.872, "share_of_its_oxygens_on_Si": 0.33, "share_of_its_oxygens_on_Hf": 0.44}}, "Si_O_Si_bridges": 42, "oxygens_on_one_Si": 12, "O_O_bonds": 0}, "structure_from_the_learned_potentials": {"cell_angstrom": [10.5, 10.5, 29.0], "elements": "O O O O O O O O O Si O O Si Si O Si Si Si O O O O O O O Si O O O O O Si O O O O O O O O O O Si Si Si O Si O O O Si O O O Si Si O O Si Si Si O Si O Si Si O O Si O Si Si O Hf O O Hf Hf Hf O O Hf Hf O O O O Hf O O O O Hf Hf Hf Hf Hf O O O O Hf Hf O O O Hf O Hf O O O Hf Hf O O Hf O O Hf O Hf O O O Hf Hf O O O O O O Hf O O O O O O O O O O Sr Sr Sr O O O Sr O Ti O Sr O O Ti O Sr O O", "tags": "011011101101010001010010001001110010000111001101111111010001000001001111211122121221111211221111112221122222122211212222221212211111221222121111111111111111111111", "positions_angstrom": [[2.528, 2.356, 7.893], [2.329, 8.57, 10.822], [0.238, 0.126, 13.311], [9.384, 2.866, 5.62], [2.668, 2.704, 12.37], [8.857, 8.702, 13.245], [6.043, 10.451, 12.507], [5.701, 1.542, 8.279], [6.056, 4.989, 13.294], [1.508, 7.413, 10.039], [9.777, 0.232, 5.89], [9.884, 5.161, 13.45], [1.121, 2.605, 8.667], [9.39, 10.099, 12.616], [4.651, 5.591, 5.351], [5.046, 5.304, 8.505], [5.757, 1.38, 6.666], [9.211, 8.923, 9.781], [10.267, 6.33, 7.706], [4.046, 2.438, 10.165], [6.161, 8.542, 8.008], [0.676, 4.146, 8.511], [4.017, 8.901, 12.739], [8.3, 8.687, 6.339], [2.06, 7.514, 8.491], [2.782, 2.344, 6.275], [5.589, 8.363, 17.259], [6.246, 7.569, 5.565], [6.214, 5.723, 7.473], [5.87, 8.91, 14.687], [10.398, 7.822, 10.062], [2.834, 1.886, 11.017], [2.756, 3.814, 5.587], [6.211, 10.37, 6.191], [6.554, 1.94, 10.859], [10.495, 1.789, 7.826], [9.468, 9.701, 8.345], [2.093, 6.323, 6.182], [4.251, 1.66, 6.053], [4.951, 9.088, 10.24], [1.408, 2.187, 10.216], [7.683, 8.153, 9.956], [6.706, 8.83, 6.511], [8.045, 3.649, 6.207], [3.655, 9.36, 11.193], [8.397, 0.962, 12.779], [3.29, 5.213, 6.169], [1.924, 6.058, 10.745], [3.746, 7.463, 15.419], [5.23, 6.588, 9.609], [6.866, 1.348, 12.389], [5.688, 4.042, 9.322], [4.257, 3.314, 14.412], [6.191, 7.686, 12.304], [1.117, 7.121, 7.22], [4.77, 8.645, 15.879], [1.428, 1.684, 5.626], [7.371, 4.934, 5.379], [9.78, 4.975, 8.472], [2.761, 3.445, 13.849], [6.162, 5.963, 5.868], [6.855, 2.518, 6.23], [9.676, 9.382, 6.774], [8.59, 4.231, 7.647], [10.389, 1.69, 6.194], [6.043, 8.073, 9.531], [3.717, 4.89, 7.7], [0.492, 8.458, 6.529], [5.69, 8.976, 13.066], [9.31, 5.154, 9.999], [5.571, 2.446, 9.643], [5.875, 3.74, 14.292], [3.411, 9.158, 23.649], [3.412, 4.261, 18.217], [3.383, 2.861, 19.783], [3.746, 9.879, 16.141], [1.662, 2.758, 23.219], [1.662, 8.007, 23.217], [10.317, 4.309, 18.222], [6.913, 6.718, 23.586], [3.413, 5.588, 19.92], [3.411, 5.343, 22.118], [5.162, 8.006, 23.218], [8.596, 0.359, 17.97], [6.596, 3.916, 15.752], [1.61, 3.186, 18.001], [6.935, 5.62, 20.008], [10.415, 0.093, 22.118], [3.601, 8.132, 19.484], [8.71, 3.01, 17.779], [10.409, 3.908, 23.642], [5.16, 9.473, 21.829], [1.608, 1.782, 19.528], [5.128, 1.776, 19.51], [5.239, 6.805, 19.525], [10.338, 9.644, 18.115], [6.835, 4.141, 17.776], [5.224, 5.543, 17.988], [10.412, 6.719, 23.585], [3.413, 1.468, 23.591], [1.662, 4.222, 21.827], [6.959, 9.607, 18.382], [3.357, 9.751, 18.217], [8.664, 9.477, 21.825], [1.664, 1.496, 21.637], [8.665, 6.748, 21.631], [8.662, 2.756, 23.212], [10.413, 9.16, 23.643], [8.639, 1.768, 19.482], [6.909, 3.906, 23.638], [5.158, 1.494, 21.631], [6.913, 1.467, 23.582], [8.628, 6.892, 19.454], [1.716, 7.08, 19.524], [5.162, 6.745, 21.634], [6.979, 0.356, 20.014], [5.16, 2.757, 23.212], [8.661, 4.225, 21.824], [8.667, 1.497, 21.629], [10.411, 5.342, 22.117], [1.664, 6.744, 21.634], [6.912, 0.09, 22.116], [10.371, 0.365, 19.915], [3.412, 3.909, 23.645], [1.637, 0.346, 18.032], [6.911, 5.342, 22.117], [3.412, 0.091, 22.123], [10.333, 5.608, 19.939], [4.987, 3.026, 17.842], [10.487, 8.122, 19.52], [2.98, 4.989, 16.278], [3.354, 0.361, 19.97], [1.665, 9.471, 21.825], [8.663, 8.009, 23.214], [5.22, 0.241, 18.183], [3.412, 6.717, 23.589], [10.412, 1.467, 23.589], [5.159, 4.223, 21.823], [1.933, 8.232, 17.625], [6.912, 9.158, 23.642], [6.874, 2.876, 19.494], [10.355, 9.733, 16.113], [8.513, 5.58, 17.928], [10.274, 4.378, 16.136], [1.765, 9.386, 14.658], [4.149, 6.185, 12.361], [9.02, 7.695, 15.486], [0.945, 6.785, 15.243], [1.525, 5.781, 18.045], [8.597, 8.334, 17.85], [9.909, 1.665, 15.378], [10.342, 2.896, 19.756], [2.334, 6.625, 16.41], [9.357, 10.002, 10.955], [0.575, 4.336, 11.478], [2.321, 4.975, 13.479], [3.147, 0.363, 11.287], [0.637, 4.917, 14.692], [1.422, 2.979, 14.628], [8.079, 6.288, 11.996], [6.83, 8.125, 19.692], [6.476, 2.396, 13.535]]}, "structure_after_r2SCAN": {"cell_angstrom": [10.5, 10.5, 29.0], "elements": "O O O O O O O O O Si O O Si Si O Si Si Si O O O O O O O Si O O O O O Si O O O O O O O O O O Si Si Si O Si O O O Si O O O Si Si O O Si Si Si O Si O Si Si O O Si O Si Si O Hf O O Hf Hf Hf O O Hf Hf O O O O Hf O O O O Hf Hf Hf Hf Hf O O O O Hf Hf O O O Hf O Hf O O O Hf Hf O O Hf O O Hf O Hf O O O Hf Hf O O O O O O Hf O O O O O O O O O O Sr Sr Sr O O O Sr O Ti O Sr O O Ti O Sr O O", "tags": "011011101101010001010010001001110010000111001101111111010001000001001111211122121221111211221111112221122222122211212222221212211111221222121111111111111111111111", "positions_angstrom": [[2.528, 2.356, 7.893], [2.318, 8.857, 10.643], [0.202, 0.615, 12.899], [9.384, 2.866, 5.62], [2.492, 2.66, 12.374], [9.026, 9.088, 13.205], [6.058, 10.399, 12.557], [5.701, 1.542, 8.279], [5.595, 4.782, 12.994], [1.506, 7.58, 10.048], [9.777, 0.232, 5.89], [9.552, 4.969, 13.129], [1.121, 2.605, 8.667], [9.33, 10.456, 12.423], [4.651, 5.591, 5.351], [5.046, 5.304, 8.505], [5.757, 1.38, 6.666], [9.157, 8.974, 9.792], [10.267, 6.33, 7.706], [3.916, 2.64, 10.116], [6.161, 8.542, 8.008], [0.676, 4.146, 8.511], [4.028, 8.855, 12.627], [8.3, 8.687, 6.339], [2.06, 7.514, 8.491], [2.782, 2.344, 6.275], [4.605, 8.597, 17.226], [6.246, 7.569, 5.565], [6.214, 5.723, 7.473], [5.48, 9.097, 14.82], [10.404, 7.966, 10.096], [2.799, 1.924, 11.014], [2.756, 3.814, 5.587], [6.211, 10.37, 6.191], [6.337, 1.955, 10.9], [10.495, 1.789, 7.826], [9.468, 9.701, 8.345], [2.093, 6.323, 6.182], [4.251, 1.66, 6.053], [5.04, 9.059, 10.255], [1.37, 2.124, 10.187], [7.679, 8.113, 9.966], [6.706, 8.83, 6.511], [8.045, 3.649, 6.207], [3.721, 9.429, 11.127], [8.24, 1.232, 12.706], [3.29, 5.213, 6.169], [1.922, 6.295, 10.868], [3.243, 7.579, 15.061], [5.285, 6.572, 9.613], [6.656, 1.39, 12.423], [5.726, 4.039, 9.278], [3.857, 3.34, 14.452], [6.346, 7.631, 12.801], [1.117, 7.121, 7.22], [4.093, 8.824, 15.677], [1.428, 1.684, 5.626], [7.371, 4.934, 5.379], [9.78, 4.975, 8.472], [2.387, 3.448, 13.823], [6.162, 5.963, 5.868], [6.855, 2.518, 6.23], [9.676, 9.382, 6.774], [8.59, 4.231, 7.647], [10.389, 1.69, 6.194], [6.077, 8.052, 9.509], [3.717, 4.89, 7.7], [0.492, 8.458, 6.529], [5.617, 8.984, 13.183], [9.259, 5.168, 9.962], [5.454, 2.472, 9.629], [5.448, 3.725, 14.199], [2.656, 9.491, 23.285], [2.683, 4.542, 17.924], [2.644, 3.174, 19.462], [3.068, 10.064, 15.755], [0.908, 3.09, 22.855], [0.908, 8.339, 22.852], [9.618, 4.608, 17.924], [6.159, 7.05, 23.221], [2.662, 5.921, 19.565], [2.657, 5.675, 21.754], [4.408, 8.338, 22.853], [7.81, 0.728, 17.621], [6.106, 4.196, 15.587], [0.887, 3.44, 17.676], [6.19, 5.926, 19.538], [9.661, 0.425, 21.754], [2.794, 8.49, 19.282], [7.96, 3.403, 17.562], [9.655, 4.241, 23.278], [4.406, 9.805, 21.465], [0.884, 2.053, 19.174], [4.387, 2.088, 19.165], [4.463, 7.199, 19.136], [9.508, 10.018, 17.788], [6.126, 4.531, 17.634], [4.405, 5.895, 17.629], [9.658, 7.051, 23.221], [2.659, 1.801, 23.227], [0.908, 4.554, 21.463], [6.188, 9.95, 18.067], [2.66, 10.013, 17.884], [7.91, 9.809, 21.461], [0.91, 1.828, 21.273], [7.911, 7.08, 21.267], [7.908, 3.088, 22.848], [9.658, 9.492, 23.279], [7.899, 2.118, 19.168], [6.155, 4.239, 23.274], [4.404, 1.826, 21.267], [6.159, 1.799, 23.218], [7.9, 7.239, 19.074], [0.998, 7.368, 19.167], [4.408, 7.077, 21.269], [6.218, 0.686, 19.655], [4.406, 3.089, 22.848], [7.907, 4.558, 21.46], [7.913, 1.829, 21.265], [9.657, 5.674, 21.753], [0.91, 7.076, 21.269], [6.158, 0.423, 21.752], [9.602, 0.697, 19.562], [2.658, 4.242, 23.28], [0.905, 0.556, 17.712], [6.157, 5.674, 21.752], [2.658, 0.424, 21.758], [9.604, 5.952, 19.584], [4.308, 3.379, 17.564], [9.78, 8.434, 19.049], [2.235, 5.141, 15.928], [2.641, 0.687, 19.603], [0.91, 9.803, 21.461], [7.909, 8.341, 22.849], [4.478, 0.584, 17.789], [2.657, 7.05, 23.224], [9.658, 1.8, 23.224], [4.405, 4.556, 21.458], [1.423, 8.398, 17.205], [6.158, 9.49, 23.278], [6.132, 3.21, 19.262], [9.65, 10.057, 15.824], [7.878, 5.968, 17.528], [9.637, 4.494, 15.827], [1.011, 9.527, 14.421], [3.794, 6.336, 12.759], [8.349, 7.916, 15.169], [0.354, 6.91, 14.89], [0.822, 6.036, 17.688], [7.796, 8.691, 17.493], [9.314, 1.985, 15.098], [9.636, 3.214, 19.449], [1.712, 6.832, 16.083], [9.122, 10.212, 10.803], [0.574, 4.404, 11.349], [1.951, 4.944, 13.324], [3.434, 0.49, 11.25], [0.197, 4.954, 14.498], [1.005, 3.034, 14.544], [7.583, 5.75, 11.787], [6.107, 8.461, 19.383], [6.146, 2.324, 13.625]]}, "run_times": ["melt and quench of 2 cells with the learned potential PET-MAD, 64 runs (162 atoms): 2,042 to 5,028 s each on 4 vCPUs (AMD EPYC, Intel Xeon).", "r²SCAN relaxation, 128 runs (162 atoms): 118 to 1,230 s each on 16 vCPUs (AMD EPYC, Intel Xeon).", "HSE06 single point, 4 runs (162 atoms): 370 to 527 s each on 16 vCPUs (AMD EPYC)."]}